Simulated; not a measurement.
{"material": "amorphous Zr₀.₆Ta₀.₄O₂.₂ on GaAs", "family": "amorphous insulators on silicon, germanium and other cubic channels", "design": {"channel": "GaAs", "host": "Zr", "guest": "Ta", "share": 0.4, "nitrogen": 0}, "what": "one periodic stack of amorphous Zr₀.₆Ta₀.₄O₂.₂ and GaAs(001), with two interfaces", "formula": "Ga48Ta16Zr24As40O100", "method": "A stack is periodic, with two abrupt interfaces on GaAs(001), and has no native oxide, interlayer, hydrogen or fixed charge. Both of the channel's faces end in Ga. The insulator has just enough extra anions to take the electrons of the faces' cut bonds. The insulator was melted and quenched between the faces by the learned potential PET-MAD, with every mass set to 25 u, under restraints that keep the channel whole, its back bonds free of anions, the anions apart and the film unpolarised. Then r²SCAN relaxed it for up to about eight steps at one k-point, with the channel's inner planes held, and lined up the two sides by the potentials at their atoms. The insulator's edges are medians over 6 cells of the glass alone, which PET-MAD quenched and r²SCAN relaxed. They are from PBE0 with 1/ε∞ of exact exchange, in one snapshot of PET-MAD's zero-point and 300 K vibrations. The channel's edges are HSE06's at r²SCAN's lattice, with the valence edge raised as spin–orbit coupling raises r²SCAN's. The code is our DFT code, but for the channel's lattice and spin–orbit shift and the glass's ε∞, which are VASP's.", "check_against_measurements": {"summary": "This method failed its check, against internal photoemission from one group on 12 channels and photoemission from seven groups on silicon. Between channels, a change in the insulator's conduction edge over the channel's valence edge was 0.68 eV off (root mean square), where 0.5 was allowed and predicting no change gives 0.70. A change of insulator was 0.69 eV off for electrons, against 0.64, and 0.87 for holes, against 0.92. Without silica, both were about twice as far off as predicting no change. Against internal photoemission, the conduction edges of insulators other than silica lay 0.5 eV too low on silicon, on average, and 0.5 eV too high on germanium. Barriers for holes were 0.7 eV too high on average, and Al₂O₃'s and HfO₂'s on silicon 0.9 to 2.3 eV too high. Nine of the alloy channels weren't compared, SiGe among them. The channel's gap, which the barrier for electrons subtracts, is unchecked, as are the density, the permittivity and the bonds.", "properties": {}}, "caveats": ["The potential feels no long-range field, and it sets where the ions near the interface end up, and so the interface's dipole. Melting eight pairs again in r²SCAN moved their mean barriers by up to 0.7 eV, and the standard errors leave that out.", "A stack has a gap if r²SCAN gives it over 0.3 eV at its one k-point. The others are averaged in, and the mean is unsound if they are the majority.", "By our own rule, a cell is partly crystallised if its cations' strongest Bragg peak is over half a perfect crystal's. Glassy ones have 0.15 to 0.4 of it, and some lie between.", "The hybrid's gaps of these glasses can miss those of real films by about 2 eV either way. Silica's is 9.9 eV against a measured 8.9 (Afanas'ev and Stesmans, 2000)."], "this_stack": {"electron_barrier_ev": 1.322, "hole_barrier_ev": 2.933, "r2scan_gap_at_one_k_point_ev": 1.845}, "mean_of_all_stacks": {"electron_barrier_ev": 1.316, "hole_barrier_ev": 2.94, "percent_with_a_gap": 100.0}, "partly_crystallised": false, "strongest_bragg_peak_of_the_cations": 0.325, "mean_atom_of_the_channel_faces": {"bonds_to_insulator_anions": 2.0, "bonds_to_insulator_cations": 0.0, "bonds_along_the_face": 0.0, "share_with_under_four_bonds": 0.0}, "largest_force_left_ev_angstrom": 0.144, "quench_ps": 13.8, "structure_from_learned_potential": {"lattice_angstrom": [[11.336, 0.0, 0.0], [0.0, 11.336, 0.0], [0.0, 0.0, 31.4]], "sites_fractional": [["Ga", 0.0221, 0.0356, 0.4496], ["Ga", 0.2432, 0.2422, 0.4508], ["Ga", 0.0297, 0.5158, 0.4535], ["Ga", 0.2254, 0.7205, 0.4446], ["Ga", 0.5362, 0.0235, 0.4586], ["Ga", 0.7422, 0.2295, 0.4571], ["Ga", 0.5081, 0.5178, 0.4523], ["Ga", 0.7269, 0.7421, 0.4483], ["As", 0.122, 0.3715, 0.4062], ["As", 0.3802, 0.1185, 0.4109], ["As", 0.1211, 0.878, 0.4073], ["As", 0.3727, 0.6181, 0.4035], ["As", 0.6261, 0.3729, 0.4119], ["As", 0.8789, 0.1372, 0.4051], ["As", 0.6239, 0.8849, 0.4059], ["As", 0.8782, 0.6246, 0.4107], ["Ga", 0.999, 0.254, 0.3593], ["Ga", 0.2533, 0.9987, 0.3628], ["Ga", 0.9961, 0.7515, 0.3622], ["Ga", 0.2483, 0.4948, 0.3602], ["Ga", 0.4998, 0.2512, 0.3643], ["Ga", 0.7554, 0.0038, 0.3616], ["Ga", 0.4992, 0.752, 0.3616], ["Ga", 0.7497, 0.4978, 0.3643], ["As", 0.125, 0.125, 0.3159], ["As", 0.375, 0.375, 0.3159], ["As", 0.125, 0.625, 0.3159], ["As", 0.375, 0.875, 0.3159], ["As", 0.625, 0.125, 0.3159], ["As", 0.875, 0.375, 0.3159], ["As", 0.625, 0.625, 0.3159], ["As", 0.875, 0.875, 0.3159], ["Ga", 0.0, 0.0, 0.2708], ["Ga", 0.25, 0.25, 0.2708], ["Ga", 0.0, 0.5, 0.2708], ["Ga", 0.25, 0.75, 0.2708], ["Ga", 0.5, 0.0, 0.2708], ["Ga", 0.75, 0.25, 0.2708], ["Ga", 0.5, 0.5, 0.2708], ["Ga", 0.75, 0.75, 0.2708], ["As", 0.125, 0.375, 0.2256], ["As", 0.375, 0.125, 0.2256], ["As", 0.125, 0.875, 0.2256], ["As", 0.375, 0.625, 0.2256], ["As", 0.625, 0.375, 0.2256], ["As", 0.875, 0.125, 0.2256], ["As", 0.625, 0.875, 0.2256], ["As", 0.875, 0.625, 0.2256], ["Ga", 0.0, 0.25, 0.1805], ["Ga", 0.25, 0.0, 0.1805], ["Ga", 0.0, 0.75, 0.1805], ["Ga", 0.25, 0.5, 0.1805], ["Ga", 0.5, 0.25, 0.1805], ["Ga", 0.75, 0.0, 0.1805], ["Ga", 0.5, 0.75, 0.1805], ["Ga", 0.75, 0.5, 0.1805], ["As", 0.125, 0.125, 0.1354], ["As", 0.375, 0.375, 0.1354], ["As", 0.125, 0.625, 0.1354], ["As", 0.375, 0.875, 0.1354], ["As", 0.625, 0.125, 0.1354], ["As", 0.875, 0.375, 0.1354], ["As", 0.625, 0.625, 0.1354], ["As", 0.875, 0.875, 0.1354], ["Ga", 0.9914, 0.0011, 0.0898], ["Ga", 0.2484, 0.2551, 0.0915], ["Ga", 0.0023, 0.4994, 0.0918], ["Ga", 0.2479, 0.7548, 0.0882], ["Ga", 0.4988, 0.9978, 0.0901], ["Ga", 0.7515, 0.2487, 0.0908], ["Ga", 0.4986, 0.5025, 0.0895], ["Ga", 0.7489, 0.7529, 0.0898], ["As", 0.1327, 0.3866, 0.0458], ["As", 0.3629, 0.1222, 0.0482], ["As", 0.1057, 0.8737, 0.0432], ["As", 0.38, 0.6324, 0.0426], ["As", 0.6314, 0.377, 0.0468], ["As", 0.8703, 0.1273, 0.0419], ["As", 0.6301, 0.8832, 0.0434], ["As", 0.8755, 0.6205, 0.0482], ["Ga", 0.004, 0.2615, 0.0043], ["Ga", 0.1988, 0.0378, 0.007], ["Ga", 0.9911, 0.7312, 0.9972], ["Ga", 0.2324, 0.5334, 0.9986], ["Ga", 0.497, 0.2486, 0.0102], ["Ga", 0.7166, 0.0352, 0.9951], ["Ga", 0.5151, 0.7528, 0.9986], ["Ga", 0.787, 0.47, 0.0038], ["O", 0.2251, 0.9793, 0.8678], ["O", 0.758, 0.5128, 0.9474], ["O", 0.0363, 0.7425, 0.5989], ["O", 0.8786, 0.7573, 0.9566], ["O", 0.9019, 0.5156, 0.7924], ["O", 0.8159, 0.3138, 0.6865], ["O", 0.1434, 0.5446, 0.7605], ["Ta", 0.8524, 0.415, 0.541], ["O", 0.7831, 0.3459, 0.8513], ["O", 0.7124, 0.6793, 0.5872], ["O", 0.5792, 0.9038, 0.634], ["O", 0.7063, 0.1663, 0.7668], ["Ta", 0.5543, 0.1889, 0.5924], ["O", 0.3164, 0.8492, 0.6274], ["O", 0.3283, 0.0747, 0.6804], ["O", 0.7252, 0.5062, 0.5286], ["Ta", 0.1481, 0.8733, 0.5963], ["O", 0.1458, 0.6123, 0.4773], ["O", 0.2198, 0.9717, 0.9544], ["O", 0.689, 0.0485, 0.698], ["O", 0.5166, 0.2701, 0.9137], ["Zr", 0.0981, 0.587, 0.6937], ["Zr", 0.8598, 0.7047, 0.6192], ["Zr", 0.7425, 0.9706, 0.6361], ["O", 0.8257, 0.5665, 0.8753], ["O", 0.0858, 0.9198, 0.6491], ["Zr", 0.8739, 0.0674, 0.8983], ["O", 0.8198, 0.347, 0.5955], ["Zr", 0.514, 0.5094, 0.8258], ["O", 0.0526, 0.9533, 0.5564], ["Ta", 0.7972, 0.6279, 0.8204], ["O", 0.0592, 0.7412, 0.7182], ["O", 0.4751, 0.9177, 0.7088], ["O", 0.0174, 0.4263, 0.7084], ["O", 0.8745, 0.8983, 0.8658], ["O", 0.6928, 0.0997, 0.5938], ["O", 0.8441, 0.2268, 0.9208], ["Zr", 0.0666, 0.8672, 0.8716], ["Zr", 0.5534, 0.4775, 0.6501], ["Zr", 0.5519, 0.1008, 0.9169], ["O", 0.1166, 0.1637, 0.9764], ["Ta", 0.3734, 0.855, 0.5318], ["Zr", 0.4263, 0.3294, 0.7506], ["Ta", 0.4275, 0.9516, 0.6521], ["O", 0.8229, 0.2955, 0.502], ["O", 0.101, 0.3396, 0.8104], ["O", 0.3744, 0.4724, 0.7895], ["O", 0.2667, 0.2793, 0.9032], ["Ta", 0.0148, 0.416, 0.7685], ["O", 0.2725, 0.5095, 0.9414], ["Zr", 0.0356, 0.1685, 0.8122], ["Zr", 0.8464, 0.9359, 0.804], ["O", 0.83, 0.8791, 0.5902], ["Ta", 0.0233, 0.1682, 0.6281], ["O", 0.7288, 0.513, 0.6485], ["O", 0.6602, 0.5722, 0.7958], ["O", 0.9348, 0.5417, 0.5825], ["O", 0.6062, 0.6439, 0.4663], ["O", 0.38, 0.0709, 0.9193], ["Zr", 0.1819, 0.1209, 0.9134], ["Zr", 0.2557, 0.6178, 0.805], ["Ta", 0.366, 0.3994, 0.5378], ["O", 0.9937, 0.471, 0.5097], ["O", 0.2285, 0.7691, 0.9047], ["O", 0.6391, 0.1272, 0.479], ["O", 0.5076, 0.4175, 0.7079], ["O", 0.6811, 0.732, 0.8582], ["Zr", 0.3465, 0.6271, 0.6063], ["O", 0.4083, 0.8384, 0.9677], ["Zr", 0.24, 0.9481, 0.7965], ["O", 0.1789, 0.9565, 0.7354], ["O", 0.1982, 0.1285, 0.7843], ["O", 0.8511, 0.1144, 0.8318], ["Zr", 0.864, 0.3997, 0.9115], ["O", 0.6615, 0.9224, 0.7943], ["Ta", 0.1308, 0.5938, 0.9094], ["O", 0.9346, 0.2586, 0.7647], ["O", 0.0419, 0.97, 0.816], ["Zr", 0.536, 0.8275, 0.8314], ["Zr", 0.8897, 0.8706, 0.529], ["Ta", 0.2193, 0.129, 0.719], ["O", 0.1925, 0.7819, 0.8128], ["O", 0.7274, 0.0116, 0.9358], ["O", 0.0761, 0.1483, 0.6915], ["O", 0.4599, 0.156, 0.754], ["O", 0.465, 0.7306, 0.5583], ["O", 0.4695, 0.486, 0.8852], ["Zr", 0.752, 0.687, 0.9226], ["Zr", 0.5643, 0.0206, 0.7479], ["O", 0.4351, 0.6802, 0.82], ["O", 0.0082, 0.1829, 0.5663], ["O", 0.2169, 0.5964, 0.6492], ["O", 0.2682, 0.9752, 0.5537], ["O", 0.4434, 0.0791, 0.6103], ["O", 0.9075, 0.006, 0.7451], ["Ta", 0.8741, 0.4245, 0.6476], ["O", 0.1108, 0.6356, 0.973], ["O", 0.0227, 0.6971, 0.8838], ["O", 0.2685, 0.2892, 0.7262], ["O", 0.2444, 0.5098, 0.558], ["O", 0.886, 0.0917, 0.6533], ["O", 0.048, 0.176, 0.8748], ["O", 0.0229, 0.3282, 0.6347], ["O", 0.489, 0.2777, 0.5479], ["O", 0.5622, 0.3359, 0.8069], ["O", 0.6282, 0.1225, 0.8581], ["Ta", 0.3868, 0.3766, 0.9221], ["O", 0.5692, 0.2955, 0.6349], ["O", 0.3208, 0.3552, 0.4821], ["O", 0.5849, 0.1335, 0.9816], ["O", 0.0252, 0.9885, 0.9171], ["O", 0.1683, 0.098, 0.6112], ["O", 0.0302, 0.4638, 0.9099], ["O", 0.2156, 0.5515, 0.8587], ["O", 0.9058, 0.3739, 0.9804], ["Ta", 0.3355, 0.8919, 0.9196], ["O", 0.4205, 0.9319, 0.7958], ["Zr", 0.0037, 0.8948, 0.7029], ["O", 0.7358, 0.7846, 0.5067], ["Zr", 0.6241, 0.6547, 0.5339], ["Ta", 0.1576, 0.1225, 0.5474], ["O", 0.2522, 0.2515, 0.5508], ["O", 0.405, 0.3566, 0.9813], ["O", 0.9105, 0.9901, 0.4867], ["Ta", 0.6947, 0.2349, 0.8228], ["O", 0.2298, 0.743, 0.5632], ["O", 0.1399, 0.1286, 0.4831], ["O", 0.8641, 0.7604, 0.7942], ["O", 0.9801, 0.7297, 0.5167], ["O", 0.4408, 0.4724, 0.5952], ["O", 0.487, 0.9522, 0.5094], ["O", 0.4739, 0.5102, 0.511], ["O", 0.6129, 0.7034, 0.9568], ["O", 0.9396, 0.5847, 0.6625], ["Zr", 0.828, 0.1582, 0.7168], ["O", 0.4864, 0.8962, 0.8858], ["Zr", 0.0808, 0.6127, 0.5461], ["O", 0.4686, 0.6303, 0.6512], ["O", 0.3166, 0.8035, 0.4821], ["O", 0.8522, 0.8333, 0.6696]]}, "structure_after_r2scan": {"lattice_angstrom": [[11.336, 0.0, 0.0], [0.0, 11.336, 0.0], [0.0, 0.0, 31.4]], "sites_fractional": [["Ga", 0.0185, 0.034, 0.4491], ["Ga", 0.2445, 0.2407, 0.4488], ["Ga", 0.0345, 0.5103, 0.4482], ["Ga", 0.2291, 0.7218, 0.4418], ["Ga", 0.5401, 0.0225, 0.4578], ["Ga", 0.7452, 0.2298, 0.4574], ["Ga", 0.5103, 0.517, 0.4502], ["Ga", 0.7331, 0.7359, 0.4485], ["As", 0.1265, 0.367, 0.403], ["As", 0.3825, 0.1161, 0.4106], ["As", 0.1208, 0.8789, 0.407], ["As", 0.3764, 0.6188, 0.4017], ["As", 0.629, 0.372, 0.4114], ["As", 0.8787, 0.1377, 0.4045], ["As", 0.6296, 0.8822, 0.4067], ["As", 0.8805, 0.6217, 0.4089], ["Ga", 0.9987, 0.2521, 0.3582], ["Ga", 0.2534, 0.9989, 0.3626], ["Ga", 0.9968, 0.7517, 0.3618], ["Ga", 0.2504, 0.4962, 0.3592], ["Ga", 0.5007, 0.2509, 0.3642], ["Ga", 0.7555, 0.0036, 0.3615], ["Ga", 0.5026, 0.7541, 0.3614], ["Ga", 0.7497, 0.4972, 0.3634], ["As", 0.125, 0.125, 0.3159], ["As", 0.375, 0.375, 0.3159], ["As", 0.125, 0.625, 0.3159], ["As", 0.375, 0.875, 0.3159], ["As", 0.625, 0.125, 0.3159], ["As", 0.875, 0.375, 0.3159], ["As", 0.625, 0.625, 0.3159], ["As", 0.875, 0.875, 0.3159], ["Ga", 0.0, 0.0, 0.2708], ["Ga", 0.25, 0.25, 0.2708], ["Ga", 0.0, 0.5, 0.2708], ["Ga", 0.25, 0.75, 0.2708], ["Ga", 0.5, 0.0, 0.2708], ["Ga", 0.75, 0.25, 0.2708], ["Ga", 0.5, 0.5, 0.2708], ["Ga", 0.75, 0.75, 0.2708], ["As", 0.125, 0.375, 0.2256], ["As", 0.375, 0.125, 0.2256], ["As", 0.125, 0.875, 0.2256], ["As", 0.375, 0.625, 0.2256], ["As", 0.625, 0.375, 0.2256], ["As", 0.875, 0.125, 0.2256], ["As", 0.625, 0.875, 0.2256], ["As", 0.875, 0.625, 0.2256], ["Ga", 0.0, 0.25, 0.1805], ["Ga", 0.25, 0.0, 0.1805], ["Ga", 0.0, 0.75, 0.1805], ["Ga", 0.25, 0.5, 0.1805], ["Ga", 0.5, 0.25, 0.1805], ["Ga", 0.75, 0.0, 0.1805], ["Ga", 0.5, 0.75, 0.1805], ["Ga", 0.75, 0.5, 0.1805], ["As", 0.125, 0.125, 0.1354], ["As", 0.375, 0.375, 0.1354], ["As", 0.125, 0.625, 0.1354], ["As", 0.375, 0.875, 0.1354], ["As", 0.625, 0.125, 0.1354], ["As", 0.875, 0.375, 0.1354], ["As", 0.625, 0.625, 0.1354], ["As", 0.875, 0.875, 0.1354], ["Ga", 0.9968, 0.9961, 0.0893], ["Ga", 0.2487, 0.2542, 0.0913], ["Ga", 0.0029, 0.499, 0.0913], ["Ga", 0.2495, 0.7523, 0.0875], ["Ga", 0.4982, 0.9981, 0.0903], ["Ga", 0.7527, 0.2472, 0.0914], ["Ga", 0.4988, 0.5015, 0.0902], ["Ga", 0.7485, 0.7516, 0.0895], ["As", 0.1319, 0.3838, 0.0446], ["As", 0.3638, 0.1225, 0.0474], ["As", 0.1096, 0.8696, 0.0399], ["As", 0.3772, 0.6235, 0.0421], ["As", 0.6327, 0.377, 0.0479], ["As", 0.8729, 0.1232, 0.0437], ["As", 0.6251, 0.8791, 0.0431], ["As", 0.8742, 0.6173, 0.0466], ["Ga", 0.0022, 0.2564, 0.0046], ["Ga", 0.204, 0.0366, 0.0047], ["Ga", 0.9912, 0.7232, 0.9948], ["Ga", 0.2313, 0.5253, 0.9957], ["Ga", 0.5008, 0.2492, 0.0108], ["Ga", 0.7222, 0.029, 0.9981], ["Ga", 0.5101, 0.7451, 0.9985], ["Ga", 0.7869, 0.462, 0.003], ["O", 0.2273, 0.9734, 0.8682], ["O", 0.7519, 0.5025, 0.947], ["O", 0.0261, 0.757, 0.586], ["O", 0.8836, 0.7449, 0.9518], ["O", 0.9132, 0.5019, 0.7967], ["O", 0.8054, 0.2849, 0.6866], ["O", 0.147, 0.5166, 0.7554], ["Ta", 0.8603, 0.4196, 0.538], ["O", 0.785, 0.334, 0.8461], ["O", 0.7026, 0.6522, 0.5896], ["O", 0.579, 0.898, 0.6271], ["O", 0.7078, 0.1422, 0.7635], ["Ta", 0.5602, 0.1893, 0.5892], ["O", 0.3253, 0.8456, 0.6192], ["O", 0.3207, 0.0582, 0.677], ["O", 0.7249, 0.4957, 0.5236], ["Ta", 0.1493, 0.8775, 0.5917], ["O", 0.1575, 0.6008, 0.4711], ["O", 0.2526, 0.9954, 0.9509], ["O", 0.693, 0.0265, 0.6946], ["O", 0.5195, 0.2674, 0.9117], ["Zr", 0.0939, 0.5713, 0.6895], ["Zr", 0.8601, 0.6949, 0.6118], ["Zr", 0.7431, 0.9614, 0.6305], ["O", 0.8157, 0.5494, 0.8759], ["O", 0.1019, 0.8904, 0.6485], ["Zr", 0.8744, 0.0565, 0.8969], ["O", 0.8394, 0.3695, 0.5966], ["Zr", 0.5175, 0.4798, 0.8213], ["O", 0.0489, 0.9641, 0.5539], ["Ta", 0.798, 0.6132, 0.8208], ["O", 0.0537, 0.7192, 0.7163], ["O", 0.4782, 0.9053, 0.7034], ["O", 0.9774, 0.4319, 0.7092], ["O", 0.8704, 0.8904, 0.8656], ["O", 0.6959, 0.0957, 0.5901], ["O", 0.8135, 0.2145, 0.9164], ["Zr", 0.0629, 0.8532, 0.8728], ["Zr", 0.548, 0.4757, 0.6497], ["Zr", 0.5868, 0.1082, 0.9191], ["O", 0.1102, 0.1579, 0.9748], ["Ta", 0.3766, 0.8527, 0.5301], ["Zr", 0.4144, 0.3075, 0.7466], ["Ta", 0.4306, 0.9463, 0.6475], ["O", 0.83, 0.2919, 0.5022], ["O", 0.0988, 0.322, 0.8106], ["O", 0.3687, 0.4373, 0.7899], ["O", 0.2752, 0.2557, 0.9032], ["Ta", 0.0154, 0.4028, 0.7688], ["O", 0.2676, 0.4973, 0.9381], ["Zr", 0.0344, 0.1526, 0.8105], ["Zr", 0.8423, 0.9176, 0.8026], ["O", 0.8171, 0.8636, 0.5846], ["Ta", 0.0226, 0.1611, 0.6271], ["O", 0.7252, 0.4999, 0.6606], ["O", 0.667, 0.5523, 0.794], ["O", 0.9279, 0.5726, 0.5658], ["O", 0.6057, 0.6442, 0.4647], ["O", 0.4544, 0.0058, 0.9125], ["Zr", 0.1681, 0.1149, 0.9123], ["Zr", 0.2593, 0.5955, 0.8013], ["Ta", 0.3668, 0.3987, 0.5361], ["O", 0.0002, 0.4664, 0.5041], ["O", 0.2012, 0.7673, 0.9075], ["O", 0.6375, 0.131, 0.4785], ["O", 0.4855, 0.405, 0.7034], ["O", 0.6828, 0.7199, 0.8556], ["Zr", 0.3447, 0.6265, 0.6034], ["O", 0.3902, 0.807, 0.9662], ["Zr", 0.2432, 0.931, 0.7978], ["O", 0.1841, 0.9351, 0.7361], ["O", 0.1971, 0.1103, 0.7836], ["O", 0.8544, 0.0995, 0.8278], ["Zr", 0.8558, 0.3877, 0.9101], ["O", 0.6623, 0.9014, 0.7901], ["Ta", 0.1225, 0.5842, 0.9064], ["O", 0.9399, 0.2416, 0.762], ["O", 0.0455, 0.9529, 0.8169], ["Zr", 0.53, 0.7933, 0.8239], ["Zr", 0.9041, 0.863, 0.5263], ["Ta", 0.215, 0.1033, 0.7178], ["O", 0.2036, 0.7618, 0.8095], ["O", 0.7406, 0.0004, 0.939], ["O", 0.0694, 0.1154, 0.6909], ["O", 0.4562, 0.136, 0.748], ["O", 0.465, 0.7232, 0.555], ["O", 0.4645, 0.4745, 0.8801], ["Zr", 0.7485, 0.6767, 0.922], ["Zr", 0.5657, 0.002, 0.7451], ["O", 0.4408, 0.6463, 0.8052], ["O", 0.0141, 0.1927, 0.5664], ["O", 0.214, 0.5948, 0.646], ["O", 0.2667, 0.9766, 0.5488], ["O", 0.4485, 0.0853, 0.611], ["O", 0.9101, 0.9808, 0.744], ["Ta", 0.8651, 0.4127, 0.6552], ["O", 0.1053, 0.6211, 0.9703], ["O", 0.0145, 0.6796, 0.876], ["O", 0.2554, 0.2678, 0.7237], ["O", 0.2468, 0.5142, 0.5542], ["O", 0.8862, 0.0786, 0.6481], ["O", 0.0316, 0.1671, 0.8748], ["O", 0.0254, 0.3153, 0.6418], ["O", 0.4907, 0.2757, 0.545], ["O", 0.5659, 0.312, 0.8015], ["O", 0.6404, 0.1073, 0.8561], ["Ta", 0.3867, 0.3681, 0.9202], ["O", 0.5821, 0.2998, 0.6298], ["O", 0.3187, 0.3528, 0.4811], ["O", 0.6, 0.1385, 0.9844], ["O", 0.0258, 0.9772, 0.918], ["O", 0.1643, 0.0815, 0.6095], ["O", 0.0237, 0.4522, 0.9069], ["O", 0.2156, 0.5445, 0.857], ["O", 0.8998, 0.3601, 0.9776], ["Ta", 0.3395, 0.8737, 0.9169], ["O", 0.4253, 0.9143, 0.792], ["Zr", 0.0047, 0.8752, 0.6996], ["O", 0.7509, 0.7646, 0.5074], ["Zr", 0.6245, 0.6434, 0.5324], ["Ta", 0.1586, 0.1249, 0.5453], ["O", 0.2554, 0.2517, 0.5513], ["O", 0.4116, 0.3545, 0.9788], ["O", 0.9029, 0.986, 0.4847], ["Ta", 0.7019, 0.2166, 0.8191], ["O", 0.2295, 0.7462, 0.5594], ["O", 0.1378, 0.1301, 0.4822], ["O", 0.8657, 0.7444, 0.7933], ["O", 0.0093, 0.7458, 0.5013], ["O", 0.4384, 0.4698, 0.5936], ["O", 0.492, 0.9493, 0.5085], ["O", 0.4768, 0.5065, 0.5089], ["O", 0.6143, 0.7024, 0.9574], ["O", 0.9497, 0.5703, 0.6502], ["Zr", 0.8309, 0.1326, 0.7148], ["O", 0.4389, 0.8012, 0.875], ["Zr", 0.0861, 0.622, 0.5361], ["O", 0.465, 0.6288, 0.6493], ["O", 0.3215, 0.8024, 0.48], ["O", 0.8607, 0.824, 0.6644]]}, "definitions": "The barrier for holes is the channel's valence edge less the insulator's, and that for electrons is the insulator's conduction edge less the channel's. By our own rule, the glass's valence edge passes over one filled level for every 20 anions, which in oxides usually puts it 0.2 to 0.7 eV under the highest, and with nitrogen can put it further. Its conduction edge passes over up to as many empty levels that are spread over fewer than ten atoms.", "run_times": ["r²SCAN and HSE06 on the channel's crystal in our DFT code (8 atoms): 46 s on 16 vCPUs (Intel Xeon).", "melt, quench and vibrations of the glass with PET-MAD, 6 runs (96 atoms): 2,016 to 2,925 s each on 4 vCPUs (AMD EPYC).", "r²SCAN relaxation of the glass in our DFT code, 6 runs (96 atoms): 234 to 653 s each on 16 vCPUs (AMD EPYC, Intel Xeon).", "levels of the glass in our DFT code, once with HSE06 and twice with dielectric-dependent PBE0, 6 runs (96 atoms): 194 to 673 s each on 16 vCPUs (AMD EPYC, Intel Xeon).", "melt and quench of the insulator on the channel with PET-MAD, 10 runs (228 atoms): 960 to 3,645 s each on 16 vCPUs (AMD EPYC).", "r²SCAN relaxation of the stack in our DFT code, 10 runs (228 atoms): 246 to 506 s each on 16 vCPUs (AMD EPYC, Intel Xeon)."]}